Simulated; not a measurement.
{"film": "amorphous In–Ga oxide (In:Ga = 1:5)", "defect": "an oxygen vacancy", "method": "Plane-wave PAW DFT in VASP 6.6.1, with the potentials In_d, Ga_d_GW, Zn, O and H, at 450 eV, in a periodic amorphous cell of about 72 metal atoms, made self-consistent at the one k-point (¼, ¼, ¼). Each run begins with a rough one in PBEsol, which in a charged cell gives a BRMIX warning, as it starts from neutral atoms. Every run is a single point at a structure that r²SCAN relaxed in our DFT code, in a cell that a learned potential had quenched. A defect's structure is a minimum from a search about one site. It needn't be the lowest there, nor its charge the stable one. The cell has one defect for about 100 O, and a uniform background cancels any charge. Its O are matched to the perfect film's by the least movement, which also names any vacant site, and a distance from the defect is from the nearest of that site and its H. The O K edge is the absorption of X-rays by one O's 1s electron, in the dipole approximation, as the mean of three polarisations. The cell is made self-consistent, without spin, with a whole 1s electron or half of one taken from that O and from the cell, in the meta-GGA r²SCAN or LAK. With that density held, the empty levels are found at four special k-points. A line's energy is its level, plus the cost in total energy of the whole hole in the same functional, plus one constant for each method, which puts crystalline ZnO's highest peak at 537.6 eV, the median of seven published spectra, which span 1.1 eV. Lines are Gaussians, 1 eV wide at half height, and there are no vibrations or excitations of a second electron. Everything is for 528 to 548 eV. The edge is where the cross-section first reaches 0.25 Mb, the mean energy is weighted by it, and a peak is a maximum that stands out by 3% of the highest. An initial-state shift is the depth of r²SCAN's 1s level with no hole, less the mean in the perfect cell. For that, the levels of the half of the atoms that lie furthest from the defect are aligned with the perfect cell's. The O is the hydroxyl's, or at a vacancy the one within 4 Å whose level the vacancy changes most, up or down. It's compared with the O at the same site of the perfect film. A film's spectrum would be the mean over all its O. In, Ga and Zn count as bonded to O within 2.65, 2.35 and 2.5 Å, and to H within 2.45, 2.2 and 2.25, and H to O within 1.3.", "film's_making": "The film is modelled by 8 cubic, periodic and stoichiometric cells of 180 atoms, with no surface and no hydrogen of their own. A learned potential cooled each from a melt, at 10 K/ps from 1,900 to 700 K, at no pressure. r²SCAN relaxed the cells to zero pressure, though a cube keeps a shear stress of about 1 GPa, and aged them: it put a vacancy (neutral, and +2) or a proton at each O, or a hydride beside each metal atom, relaxed, undid that and relaxed again, and kept any form that was over 0.04 eV lower with no O–O or metal–metal bond. A wider search can still find lower ones. A sputtered or ALD film isn't made so, and its structure may differ.", "known_errors": "At three sites in r²SCAN with a whole hole, a 3×3×3 mesh in place of the four k-points changed the cross-section by 1% on average, and moved the edge and peaks by at most 0.1 eV, though a faint peak can come or go. No larger cell was tried, and no second code has repeated a spectrum.", "lab_check": "Six measured peaks of crystalline β-Ga₂O₃, In₂O₃ and Mg(OH)₂ were compared with our nearest ones. On the scale that we had fixed beforehand, from the highest peaks of ZnO and MgO, r²SCAN's with a whole hole were 1.0 eV off on average, or 30% of the peaks' spacing, which misses our bar of 15%. That matched different peaks of MgO, so after seeing the spectra we set the scale here on ZnO alone. On it the miss is 0.5 eV (15%) with a whole hole in either functional, which is no fresh test. Half a hole does as well on the oxides, but gives no separate first peak in the hydroxide. The heights weren't checked, and we found no measured spectrum of a film like these or of a defect.", "series": "O K edges: oxygen vacancies in amorphous In–Ga oxide (In:Ga = 1:5)", "cell": {"name": "cell 4, site 73", "atoms_with_no_defect": "In12 Ga60 O108", "side_Å": 13.06, "film's_density_g/cm³": 5.5}, "charge": "0", "metals_about_the_vacant_site_in_the_perfect_film": "Ga3", "atoms_within_4_Å_of_the_defect_or_described_below,_by_their_numbers_in_this_cell,_xyz_in_Å": "the vacant site: 0.00 0.00 0.00; Ga 30: 0.64 1.39 0.09; Ga 61: -0.09 -0.65 1.58; Ga 69: -0.06 -1.08 -1.60; O 148: -0.03 -1.98 0.07; O 146: -0.39 0.43 -2.60; O 75: 1.65 1.66 -1.47; O 91: -0.86 2.66 0.05; O 177: -0.43 0.86 2.94; O 107: 2.11 2.02 1.28; O 79: 1.65 -1.61 -2.20; O 97: 1.30 -1.44 2.57; O 176: -1.46 -1.80 2.36; O 117: -1.19 -2.45 -2.32; Ga 17: 1.22 -3.39 0.28; Ga 65: -2.54 2.52 -0.72; O 84: -3.61 1.19 -0.07; Ga 68: 0.99 1.54 -3.36; O 113: -2.94 -0.24 -2.47", "O": "atom 148", "is": "the most changed O within 4 Å", "neighbours_(and_how_many_O_each_metal_has)": "Ga at 1.89 Å (4 O), Ga at 1.90 Å (4 O), Ga at 2.02 Å (4 O)", "from_the_defect_Å": 1.98, "in_the_perfect_film": "Ga at 1.85 Å (4 O), Ga at 1.99 Å (5 O), In at 2.25 Å (6 O)", "moved_from_there_Å": 0.7, "initial-state_shift_in_r²SCAN_eV": 0.12, "of_which_the_change_from_the_perfect_film_eV": 0.78, "absorption_in_the_perfect_film": {"cross-section_in_Mb_at_every_0.5_eV_from_528_eV": {"r²SCAN, whole hole": "0.00 0.00 0.00 0.00 0.00 0.01 0.05 0.15 0.31 0.56 0.85 0.93 0.91 0.85 0.74 0.65 0.66 0.70 0.61 0.51 0.62 0.78 0.80 0.81 0.78 0.69 0.63 0.60 0.52 0.42 0.39 0.39 0.36 0.33 0.33 0.35 0.36 0.32 0.31 0.33 0.34", "r²SCAN, half a hole": "0.00 0.00 0.00 0.00 0.01 0.03 0.08 0.16 0.33 0.56 0.71 0.79 0.90 0.88 0.77 0.74 0.84 0.86 0.67 0.60 0.70 0.78 0.86 0.96 0.98 0.94 0.93 0.84 0.65 0.56 0.54 0.49 0.42 0.41 0.43 0.43 0.39 0.37 0.38 0.38 0.39", "LAK, whole hole": "0.00 0.00 0.00 0.00 0.00 0.02 0.06 0.17 0.35 0.61 0.83 0.84 0.84 0.84 0.77 0.68 0.63 0.62 0.53 0.47 0.59 0.74 0.76 0.77 0.73 0.67 0.64 0.63 0.53 0.42 0.39 0.37 0.35 0.32 0.33 0.35 0.34 0.31 0.31 0.33 0.34"}, "peaks_in_eV_(and_Mb)": {"r²SCAN, whole hole": "533.4 (0.94), 536.5 (0.70), 539.6 (0.81), 545.8 (0.36)", "r²SCAN, half a hole": "534.2 (0.91), 536.3 (0.88), 539.8 (0.98), 545.3 (0.44)", "LAK, whole hole": "533.2 (0.86), 539.5 (0.77), 545.6 (0.35)"}, "edge_eV": {"r²SCAN, whole hole": 531.83, "r²SCAN, half a hole": 531.79, "LAK, whole hole": 531.73}, "mean_energy_eV": {"r²SCAN, whole hole": 538.63, "r²SCAN, half a hole": 538.98, "LAK, whole hole": 538.62}}, "absorption_with_the_defect": {"cross-section_in_Mb_at_every_0.5_eV_from_528_eV": {"r²SCAN, whole hole": "0.00 0.00 0.00 0.00 0.00 0.00 0.03 0.15 0.42 0.66 0.75 0.78 0.74 0.75 0.70 0.64 0.64 0.64 0.67 0.72 0.79 0.74 0.69 0.68 0.70 0.71 0.68 0.72 0.72 0.60 0.49 0.43 0.40 0.38 0.36 0.35 0.34 0.34 0.34 0.32 0.30", "r²SCAN, half a hole": "0.00 0.00 0.00 0.00 0.00 0.02 0.08 0.21 0.43 0.68 0.75 0.68 0.70 0.76 0.72 0.71 0.72 0.73 0.75 0.84 0.86 0.80 0.80 0.84 0.90 0.85 0.83 0.88 0.85 0.77 0.68 0.60 0.55 0.50 0.46 0.43 0.41 0.41 0.40 0.36 0.33", "LAK, whole hole": "0.00 0.00 0.00 0.00 0.00 0.01 0.04 0.20 0.49 0.69 0.72 0.69 0.67 0.71 0.67 0.65 0.65 0.62 0.63 0.67 0.73 0.70 0.66 0.65 0.69 0.70 0.67 0.71 0.70 0.57 0.47 0.42 0.39 0.37 0.36 0.35 0.34 0.33 0.32 0.30 0.28"}, "peaks_in_eV_(and_Mb)": {"r²SCAN, whole hole": "533.4 (0.78), 538.0 (0.79), 540.3 (0.71), 541.8 (0.74)", "r²SCAN, half a hole": "532.9 (0.76), 534.5 (0.76), 537.8 (0.87), 540.0 (0.90), 541.6 (0.88)", "LAK, whole hole": "532.9 (0.72), 534.5 (0.71), 538.1 (0.73), 540.3 (0.70), 541.7 (0.73)"}, "edge_eV": {"r²SCAN, whole hole": 531.72, "r²SCAN, half a hole": 531.6, "LAK, whole hole": 531.6}, "mean_energy_eV": {"r²SCAN, whole hole": 538.86, "r²SCAN, half a hole": 539.16, "LAK, whole hole": 538.82}}, "change_from_the_perfect_film_eV": {"edge": {"r²SCAN, whole hole": -0.12, "r²SCAN, half a hole": -0.19, "LAK, whole hole": -0.13}, "mean energy": {"r²SCAN, whole hole": 0.23, "r²SCAN, half a hole": 0.18, "LAK, whole hole": 0.19}}, "run_times": ["r²SCAN ground state, with core levels and field gradients, in VASP, 2 runs (179 to 180 atoms): 628 to 686 s each on 16 vCPUs (AMD EPYC, Intel Xeon).", "r²SCAN single point with a core hole, and its absorption at that density, in VASP, 2 runs (179 to 180 atoms): 2,017 to 3,085 s each on 16 vCPUs (Intel Xeon).", "r²SCAN single point with half a core hole, and its absorption at that density, in VASP, 2 runs (179 to 180 atoms): 2,315 to 3,056 s each on 16 vCPUs (AMD EPYC, Intel Xeon).", "LAK single point with a core hole, and its absorption at that density, in VASP, 2 runs (179 to 180 atoms): 2,691 to 2,763 s each on 16 vCPUs (Intel Xeon).", "LAK ground state, with core levels and field gradients, in VASP, 2 runs (179 to 180 atoms): 755 to 842 s each on 16 vCPUs (AMD EPYC, Intel Xeon)."]}